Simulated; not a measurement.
{"formula": "Ir4PdAl5", "space_group": "P4/mmm", "property": "electric field gradients and quadrupole couplings", "method": {"name": "r²SCAN", "program": "our DFT code", "known_error": "These runs use's own PAW data, which differ from the ground state's."}, "notes": ["The gradients are for atoms at rest. Vzz is the tensor's principal value of largest size. A coupling is the size of eQVzz/h, for the isotope's tabulated quadrupole moment Q (Stone, IAEA, INDC(NDS)-0833, 2021). A site's number counts its element's sites in the structure's order.", "Spin–orbit coupling is left out, which can move the gradients at and beside Ir. In our tests it moved some heavy elements' by next to nothing, and Bi's in Bi₂Se₃ by over half."], "caution": "Some of these results are doubtful; see the notes after them.", "values": {"sites": {"Ir1": {"Vzz_1e21_V_per_m2": 5.02, "asymmetry": 0.0, "Vzz_axis": "along c", "isotope": "191Ir", "quadrupole_coupling_size_MHz": 99.0, "highest_NQR_line_MHz": 49.5}, "Ir2": {"Vzz_1e21_V_per_m2": 7.63, "asymmetry": 0.0, "Vzz_axis": "along c", "isotope": "191Ir", "quadrupole_coupling_size_MHz": 150, "highest_NQR_line_MHz": 75.2}, "Pd": {"Vzz_1e21_V_per_m2": 0.64, "asymmetry": 0.0, "isotope": "105Pd", "quadrupole_coupling_size_MHz": 10.2, "highest_NQR_line_MHz": 3.05}, "Al1": {"Vzz_1e21_V_per_m2": -0.01}, "Al2": {"Vzz_1e21_V_per_m2": -0.42, "asymmetry": 0.0, "isotope": "27Al", "quadrupole_coupling_size_MHz": 1.48, "highest_NQR_line_MHz": 0.445}, "Al3": {"Vzz_1e21_V_per_m2": -0.07, "asymmetry": 0.0, "isotope": "27Al", "quadrupole_coupling_size_MHz": 0.231, "highest_NQR_line_MHz": 0.069}}}, "structure": {"cell": {"a": 2.95, "c": 15.626}, "sites": [["Ir", "2g", 0, 0, 0.206], ["Ir", "2g", 0, 0, 0.4028], ["Pd", "1a", 0, 0, 0], ["Al", "1d", 0.5, 0.5, 0.5], ["Al", "2h", 0.5, 0.5, 0.1056], ["Al", "2h", 0.5, 0.5, 0.3038]], "relaxed_in": "r²SCAN", "starting_structure": "a calculated one from the Alexandria database"}, "ground_state": {"method": "r²SCAN", "program": "our DFT code", "energy_above_hull_meV_per_atom": 8, "magnetic_order": "none"}, "notes_on_the_results": {"notes": ["By Löwdin's projections in our DFT code, Ir1's d orbitals hold 8.19 electrons, and dxy + dx²−y² − (dxz + dyz)/2 − dz² is −0.10, with z along the axis of Vzz; Ir2's d orbitals hold 8.20 electrons, and dxy + dx²−y² − (dxz + dyz)/2 − dz² is −0.02, with z along the axis of Vzz. These counts move charge from anions to cations, so they compare only between sites with like neighbours, and to about 0.03 electron. A positive imbalance makes Vzz more positive, but uneven p orbitals, which aren't counted, often outweigh it.", "The gradient at Pd is what is left of large parts that cancel. In our repeats of gradients over 0.3 × 10²¹ V/m² that passed our other checks, our DFT code's and VASP's sizes differed by over a quarter at 3 of 36 sites of Pd.", "The gradient at Ir1 and Ir2 is less sure than the known error says.", "At Pd, Al1, Al2 and Al3, a coarser mesh of k-points may change the gradient by up to a quarter, or by 0.04 × 10²¹ V/m² where it is small.", "At Al1 the asymmetry comes out as 0.00, and 27Al's coupling and highest NQR line as 0.048 and 0.014 MHz. Only Vzz is given as a value, and it shows only that the gradient is near zero, since in a metal so small a one may be mostly the k-mesh's noise."]}, "run_times": {"this_property": ["Our DFT code, r²SCAN single point with electric field gradients (10 atoms, 2,904 k-points): 1.8 min on 4 vCPUs (Intel Xeon).", "Our DFT code, r²SCAN single point with electric field gradients on a coarser k-mesh as a check (10 atoms, 1,350 k-points): 33 s on 4 vCPUs (Intel Xeon).", "Our DFT code, r²SCAN single point (10 atoms, 676 k-points): 16 s on 4 vCPUs (AMD EPYC).", "Together these used 10 vCPU-minutes."]}}